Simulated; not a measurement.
{"formula": "Ni7GeSb2P2", "space_group": "I4/mmm", "property": "band gap", "method": {"name": "HSE06, without phonons or spin–orbit coupling, but for the values that name the coupling", "program": "dft", "known_error": "In our tests HSE06 closed several narrow gaps, of up to 0.3 eV, and an optical one of 0.75 eV. A zero can also be false where the real crystal has a lower symmetry."}, "values": {"band_gap_eV": 0.0, "band_gap_with_spin_orbit_eV": 0.0}, "structure": {"cell": {"a": 3.573, "c": 27.168}, "sites": [["Ni", "2a", 0, 0, 0], ["Ni", "4e", 0, 0, 0.1925], ["Ni", "8g", 0, 0.5, 0.0654], ["Ge", "2b", 0, 0, 0.5], ["Sb", "4e", 0, 0, 0.2892], ["P", "4e", 0, 0, 0.1124]], "relaxed_in": "r²SCAN", "starting_structure": "a calculated one from the Alexandria database"}, "ground_state": {"method": "r²SCAN", "program": "dft", "energy_above_hull_meV_per_atom": 87, "band_gap_eV": 0.0, "band_gap_with_spin_orbit_eV": 0.0, "magnetic_order": "none"}, "notes_on_the_results": {"notes": ["When HSE06 is made self-consistent with spin–orbit coupling, there is still no gap."]}, "run_times": {"this_property": ["HSE06 single point with band energies (12 atoms, 81 k-points, bands at 10 k-points): 50 s on 16 vCPUs (Intel Xeon).", "r²SCAN+SOC single point with band energies (12 atoms, 243 k-points, with a search for the band edges over many further k-points): 28 s on 16 vCPUs (Intel Xeon).", "HSE06+SOC single point with band energies (12 atoms, 81 k-points, bands at 4 k-points): 4.2 min on 32 vCPUs (Intel Xeon).", "Together these used 2.6 vCPU-hours."]}}